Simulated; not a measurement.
{"formula": "SrRuO3", "space_group": "P2_1/m", "property": "magnetic ground state among collinear orders", "method": {"name": "r²SCAN", "program": "dft", "known_error": "On insulators without a U in our tests, it told rightly whether a magnet has a net moment or is an antiferromagnet in 124 of 135, missed measured ordered moments by 0.4 μB on average, and gave an order to 9 of 22 that really have none. Its competing phases and elements may have used one too. Put on one zero, their energies agreed within 0.13 meV per atom in nine of ten, but about one magnetic run in fifty ended in another state."}, "notes": ["The moments are spins alone, and a site's is that within a sphere whose radius is about 0.4 of its atom's shortest bond. That holds only a third to three quarters of a 4d or 5d ion's spin.", "A label such as O1 counts that element's sites, in the structure's order."], "caution": "Some of these results are doubtful; see the notes after them.", "structure": {"cell": {"a": 6.19, "b": 3.241, "c": 6.656, "beta": 101.65}, "sites": [["Sr", "2e", 0.1771, 0.25, 0.2772], ["Ru", "2e", 0.6689, 0.25, 0.1635], ["O", "2e", 0.1388, 0.25, 0.8735], ["O", "2e", 0.5487, 0.25, 0.8483], ["O", "2e", 0.7573, 0.25, 0.4417]], "relaxed_in": "r²SCAN", "starting_structure": "a calculated one from the Alexandria database"}, "values": {"magnetic_order": "antiferromagnetic", "kind_of_order_is_decided_in_this_method": true, "net_moment_μB_per_formula_unit": 0.0, "site_moments_μB": {"Ru": [0.97, -0.97], "O1": [0.05, -0.05], "O2": [0.06, -0.06], "O3": [0.32, -0.32]}, "list_of_orders": [{"order": "the ground state's order (spins opposed in none of the Ru–Ru pairs at 3.15 Å, none at 5.27 Å and half at 5.56 Å)", "energy_meV_per_magnetic_atom": -15.4}, {"order": "spins opposed in none of the Ru–Ru pairs at 3.15 Å, all at 5.27 Å and half at 5.56 Å", "energy_meV_per_magnetic_atom": -5.1}, {"order": "parallel spins", "energy_meV_per_magnetic_atom": 0}, {"order": "spins opposed in half of the Ru–Ru pairs at 3.15 Å, half at 5.27 Å and half at 5.56 Å", "energy_meV_per_magnetic_atom": 1.1}, {"order": "spins opposed in all of the Ru–Ru pairs at 3.15 Å, all at 5.27 Å and all at 5.56 Å", "energy_meV_per_magnetic_atom": 3.0}]}, "measured": ["Measured on SrRuO3 (orthorhombic perovskite, Pnma): saturation moment per atom 0.28 μB.", "Measured on SrRuO3 (GdFeO3-type orthorhombic perovskite, Pnma): saturation moment per atom 0.32 μB (approximate).", "Measured on SrRuO3 (Pnma): saturation moment per atom 0.32 μB."], "ground_state": {"method": "r²SCAN", "program": "dft", "energy_above_hull_meV_per_atom": 67}, "notes_on_the_results": {"notes": ["By their coarse meshes of k-points, the list's energies can be several meV off.", "The crystal lies 67 meV per atom above another structure of this formula, one from the Materials Project in space group Pnma.", "Spins are parallel out to 5.27 Å, and opposed in half of the Ru–Ru pairs at 5.56 Å and in all at 5.66 Å. The spins form (001) layers 2.1 to 4.4 Å apart, two up and two down.", "This is the lowest state found from 21 collinear starts. The list's distances and energies, per Ru, are from rougher runs with fewer k-points, on one structure close to the final one. With the two compared states relaxed and with the full k-points, this state lies 15.2 meV per Ru below parallel spins. The list leaves out further states, from +6.4 up.", "Parallel spins gain 158 meV per Ru over the state without moments, to which they first led, when they are relaxed from the opposed order's symmetrised structure and larger moments. That shifts atoms by up to 0.24 Å, and the gain includes any tilts or other moves that come with it. The comparison of the orders is with that state.", "Without a U, the gap in r²SCAN of a compound with moments on an open d shell can be several times too narrow.", "The ground state leaves out spin–orbit coupling, which is strong on Ru, and can change or remove the moments, and with them the order and any gap."]}}